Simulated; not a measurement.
{"formula": "InAlO3", "space_group": "R-3", "property": "shifts of the vibrations at Γ with pressure", "method": {"name": "harmonic modes at Γ, from force constants by perturbation theory in r²SCAN, in cells with 2% less and more volume, with the shape and atoms relaxed", "program": "The DFT code, with our own scripts for the modes and their slopes", "known_error": "In our tests on 14 insulators without moments, half of 62 measured slopes, all under 10 cm⁻¹ per GPa, were met within 0.4, and nine in ten within 1.1."}, "notes": ["A Grüneisen parameter is −d ln ν/d ln V, and a slope is that times the frequency over the bulk modulus, both at zero pressure and 0 K.", "In our tests, two codes' Grüneisen parameters differed by up to 0.15 for lines above 170 cm⁻¹, and mostly by up to 0.4 for those from 90 to 150, and none under 90 was compared. For a line near 90 cm⁻¹ that pressure softens fast, they were −5.9 and −4.4.", "Polar modes are taken at their transverse frequencies.", "The remaining notes are on the crystal's structure and ground state.", "The gap in r²SCAN is typically 20 to 30% too narrow, by our tests."], "caution": "The crystal's structure or ground state is in some doubt; see the notes after the results.", "values": {"highest_mode_slope_cm-1_per_GPa": 4.7, "highest_mode_gruneisen_parameter": 1.43, "least_gruneisen_parameter_of_modes_from_50_cm-1": 0.85, "modes": [{"frequency_cm-1": 148, "symmetry": "Ag", "allowed_in": "Raman", "gruneisen_parameter": 1.6, "slope_cm-1_per_GPa": 1.1, "kinetic_energy_and_motion": "In 97%"}, {"frequency_cm-1": 204, "symmetry": "Eg", "allowed_in": "Raman", "gruneisen_parameter": 1.06, "slope_cm-1_per_GPa": 1.0, "kinetic_energy_and_motion": "In 94%"}, {"frequency_cm-1": 239, "symmetry": "Eu", "allowed_in": "infrared", "gruneisen_parameter": 1.72, "slope_cm-1_per_GPa": 1.9, "kinetic_energy_and_motion": "O 40%, In 34%, Al 26%"}, {"frequency_cm-1": 251, "symmetry": "Au", "allowed_in": "infrared", "gruneisen_parameter": 1.42, "slope_cm-1_per_GPa": 1.7, "kinetic_energy_and_motion": "O 66%, In 32%"}, {"frequency_cm-1": 319, "symmetry": "Eg", "allowed_in": "Raman", "gruneisen_parameter": 0.85, "slope_cm-1_per_GPa": 1.3, "kinetic_energy_and_motion": "O 98%"}, {"frequency_cm-1": 345, "symmetry": "Ag", "allowed_in": "Raman", "gruneisen_parameter": 1.44, "slope_cm-1_per_GPa": 2.4, "kinetic_energy_and_motion": "Al 96%"}, {"frequency_cm-1": 378, "symmetry": "Eu", "allowed_in": "infrared", "gruneisen_parameter": 1.25, "slope_cm-1_per_GPa": 2.2, "kinetic_energy_and_motion": "O 72%, Al 26%"}, {"frequency_cm-1": 392, "symmetry": "Eg", "allowed_in": "Raman", "gruneisen_parameter": 1.71, "slope_cm-1_per_GPa": 3.2, "kinetic_energy_and_motion": "O 81%, Al 19%; stretches Al–O"}, {"frequency_cm-1": 444, "symmetry": "Ag", "allowed_in": "Raman", "gruneisen_parameter": 0.88, "slope_cm-1_per_GPa": 1.9, "kinetic_energy_and_motion": "O 99%"}, {"frequency_cm-1": 469, "symmetry": "Eg", "allowed_in": "Raman", "gruneisen_parameter": 1.61, "slope_cm-1_per_GPa": 3.6, "kinetic_energy_and_motion": "Al 80%, O 18%; stretches Al–O"}, {"frequency_cm-1": 481, "symmetry": "Au", "allowed_in": "infrared", "gruneisen_parameter": 0.87, "slope_cm-1_per_GPa": 2.0, "kinetic_energy_and_motion": "Al 60%, O 33%"}, {"frequency_cm-1": 487, "symmetry": "Eu", "allowed_in": "infrared", "gruneisen_parameter": 2.31, "slope_cm-1_per_GPa": 5.4, "kinetic_energy_and_motion": "O 67%, Al 32%; stretches Al–O"}, {"frequency_cm-1": 534, "symmetry": "Au", "allowed_in": "infrared", "gruneisen_parameter": 1.98, "slope_cm-1_per_GPa": 5.1, "kinetic_energy_and_motion": "O 78%, Al 22%; stretches Al–O"}, {"frequency_cm-1": 559, "symmetry": "Eu", "allowed_in": "infrared", "gruneisen_parameter": 1.48, "slope_cm-1_per_GPa": 4.0, "kinetic_energy_and_motion": "O 97%"}, {"frequency_cm-1": 565, "symmetry": "Ag", "allowed_in": "Raman", "gruneisen_parameter": 1.54, "slope_cm-1_per_GPa": 4.2, "kinetic_energy_and_motion": "O 98%; stretches Al–O"}, {"frequency_cm-1": 616, "symmetry": "Au", "allowed_in": "infrared", "gruneisen_parameter": 1.28, "slope_cm-1_per_GPa": 3.8, "kinetic_energy_and_motion": "O 99%; stretches Al–O"}, {"frequency_cm-1": 680, "symmetry": "Eg", "allowed_in": "Raman", "gruneisen_parameter": 1.53, "slope_cm-1_per_GPa": 5.0, "kinetic_energy_and_motion": "O 98%; stretches Al–O"}, {"frequency_cm-1": 693, "symmetry": "Ag", "allowed_in": "Raman", "gruneisen_parameter": 1.43, "slope_cm-1_per_GPa": 4.7, "kinetic_energy_and_motion": "O 99%"}], "bulk_modulus_GPa": 209, "percent_change_of_axes_for_1_percent_of_volume": {"a": 0.3, "c": 0.39}}, "structure": {"cell": {"a": 5.095, "c": 14.016}, "sites": [["In", "6c", 0, 0, 0.1362], ["Al", "6c", 0, 0, 0.3457], ["O", "18f", 0.0175, 0.3839, 0.9243]], "relaxed_in": "r²SCAN", "starting_structure": "a calculated one from the Open Quantum Materials Database"}, "ground_state": {"method": "r²SCAN", "program": "dft", "energy_above_hull_meV_per_atom": 60, "magnetic_order": "none"}, "notes_on_the_results": {"notes": ["A separate calculation of its harmonic spectrum, by frozen waves, found no imaginary mode at its own wavevectors.", "The remaining notes are on the crystal's structure and ground state.", "Another structure of this formula, one from the Materials Project in space group P6_3/mmc, lies 28 meV per atom below the crystal."]}, "run_times": {"this_property": ["r²SCAN relaxation in a fixed cell, 5 runs (10 atoms, 432 k-points): from 6 s (2 steps) to 13 s (4 steps) on 16 vCPUs (AMD EPYC), summing to 46 s.", "r²SCAN DFPT Γ-point phonons with their ground state, 3 runs (10 atoms, 98 k-points): 10 to 16 s each on 16 vCPUs (Intel Xeon), summing to 40 s.", "Together these used 23 vCPU-minutes."]}}